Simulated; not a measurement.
{"formula": "TmP5", "space_group": "P2_1/m", "property": "lattice thermal conductivity", "of": {"temperature_K": 600}, "method": {"name": "the phonons' Boltzmann equation with three-phonon, four-phonon and isotope scattering, and wave-like tunnelling between branches, on forces from r²SCAN", "program": "Our DFT code, phono3py 4.13 and FourPhonon 1.3, with our own scripts for the force constants", "known_error": "In our test of r²SCAN near 300 K on 44 crystals that are bonded in three dimensions, it lay typically 13% above single crystals' measured values and 50% above polycrystals', and one in ten was off by a factor of 2."}, "notes": ["The conductivity is a mean over directions, for the perfect lattice as it is at 0 K, whether or not that survives to this temperature.", "The force constants were fitted to the forces in 118 randomly displaced supercells, with Born charges found by perturbation theory in our DFT code with r²SCAN.", "The strongest bonds set the cubic forces' share, which says little of a loosely held atom.", "The carriers' medians are weighted by the heat that each mode carries, and that of the free path needn't be the product of the other two. These medians follow whichever modes still carry the heat, so more scattering can raise them.", "Branches are counted from the lowest at each wavevector.", "The phonons' mesh has 847 wavevectors, and a listed mode's share of the heat is that of all its equivalent wavevectors together. The modes nearest Γ also stand for the longer waves that the mesh misses, so their shares, and those of the lowest frequencies, depend on the mesh.", "Tunnelling between branches is in the conductivity, and is left out of the shares of the heat and of the medians.", "The 4f levels of Tm, which scatter phonons and hold heat in a real crystal, are left out.", "An element's sites are numbered in the order in which the structure lists them.", "Wavevectors q are in the reciprocal axes of the conventional cell.", "Our tests of these vibrations against measurement had no crystal with a partly filled 4f shell in the core.", "The remaining notes are on the crystal's structure and ground state.", "Tm is calculated as trivalent, with its 4f electrons held in the core, so their moment and levels are left out. Its PAW file is pslibrary's, regenerated with an added f projector that was set by agreement with VASP.", "Tm's empty 4f level may really lie below the conduction band, and narrow the gap."], "caution": "The crystal's structure or ground state is in some doubt; see the notes after the results.", "values": {"conductivity_W_per_m_K": 3.7, "conductivity_by_axis_W_per_m_K": {"a": 3.1, "b": 4.3, "c": 3.7}, "principal_conductivities_W_per_m_K": [2.8, 3.8, 4.3], "isotopically_pure_conductivity_W_per_m_K": 3.7, "conductivity_in_100_nm_grains_W_per_m_K": 2.4, "conductivity_by_axis_within_one_100_nm_grain_W_per_m_K": {"a": 2.0, "b": 3.0, "c": 2.4}, "frequency_below_which_heat_is_carried_in_100_nm_grains_cm-1": {"50%": 67, "90%": 168}, "percent_of_heat_by_the_lowest_three_branches_in_100_nm_grains": 62, "lattice_thermal_diffusivity_mm2_per_s": 1.8, "isochoric_heat_capacity_MJ_per_m3_K": 1.99, "heat_carriers": {"median_free_path_nm": 41, "median_speed_km_per_s": 2.9, "median_lifetime_ps": 12, "percent_of_heat_capacity_that_carries_half_the_heat": 0.65}, "frequency_below_which_heat_is_carried_cm-1": {"50%": 51, "90%": 140}, "percent_of_heat_by_frequency_cm-1": {"0 to 40": 35, "40 to 60": 25, "60 to 80": 15, "80 to 100": 8, "100 to 120": 3, "120 to 140": 5, "140 to 160": 2, "160 to 180": 2, "180 to 200": 1, "over 200": 4}, "percent_of_heat_by_branch": {"1": 25, "2": 25, "3": 24, "4": 4, "5": 4, "6": 2, "7 to 36": 16}, "modes_that_carry_the_most_heat": [{"branch": 3, "at": "q = (0, 1/7, 0)", "equivalent_wavevectors": 2, "frequency_cm-1": 32, "speed_km_per_s": 5.9, "lifetime_ps": 67, "percent_of_heat": 4.3}, {"branch": 3, "at": "q = (0, 0, 1/11)", "equivalent_wavevectors": 2, "frequency_cm-1": 34, "speed_km_per_s": 5.7, "lifetime_ps": 34, "percent_of_heat": 2.4}, {"branch": 2, "at": "q = (0, 1/7, 1/11)", "equivalent_wavevectors": 4, "frequency_cm-1": 30, "speed_km_per_s": 3.6, "lifetime_ps": 50, "percent_of_heat": 2.4}, {"branch": 3, "at": "q = (1/11, 0, 0)", "equivalent_wavevectors": 2, "frequency_cm-1": 31, "speed_km_per_s": 4.9, "lifetime_ps": 42, "percent_of_heat": 2.3}, {"branch": 2, "at": "q = (1/11, 0, −1/11)", "equivalent_wavevectors": 2, "frequency_cm-1": 26, "speed_km_per_s": 3.2, "lifetime_ps": 97, "percent_of_heat": 2.2}, {"branch": 3, "at": "q = (0, 1/7, 1/11)", "equivalent_wavevectors": 4, "frequency_cm-1": 43, "speed_km_per_s": 5.3, "lifetime_ps": 21, "percent_of_heat": 2.1}, {"branch": 2, "at": "q = (1/11, 1/7, 0)", "equivalent_wavevectors": 4, "frequency_cm-1": 27, "speed_km_per_s": 3.3, "lifetime_ps": 46, "percent_of_heat": 1.9}, {"branch": 1, "at": "q = (1/11, 1/7, −1/11)", "equivalent_wavevectors": 4, "frequency_cm-1": 29, "speed_km_per_s": 3.0, "lifetime_ps": 50, "percent_of_heat": 1.7}], "heat_capacity_weighted_anharmonic_linewidth_percent_of_frequency": 2.2, "cubic_forces_at_classical_thermal_displacements_percent_of_harmonic": 23, "four_phonon_percent_of_heat_carrying_phonons_scattering": 6, "tunnelling_percent_of_conductivity": 4}, "structure": {"cell": {"a": 4.926, "b": 9.335, "c": 5.314, "beta": 102.45}, "sites": [["Tm", "2e", 0.0014, 0.25, 0.3474], ["P", "2e", 0.275, 0.25, 0.8916], ["P", "4f", 0.285, 0.5286, 0.4041], ["P", "4f", 0.3841, 0.5929, 0.0437]], "relaxed_in": "r²SCAN", "starting_structure": "a calculated one from the Materials Project"}, "ground_state": {"method": "r²SCAN", "program": "our DFT code", "energy_above_hull_meV_per_atom": 0, "magnetic_order_without_4f_moments": "none"}, "notes_on_the_results": {"notes": ["The direction of the lowest principal value lies 19° from the normal to b and c.", "The conductivity would be 7% higher without four-phonon scattering, and unchanged in the relaxation-time approximation.", "Our own correction for the longest sound waves, which phono3py's mesh samples poorly, gives 13% of the conductivity.", "The grains' walls are taken to scatter every phonon. The conductivity in grains includes 0.15 W/(m K) of tunnelling, which was calculated again with the walls' scattering added to the modes' widths. The values by axis within one grain include tunnelling.", "Tunnelling isn't calculated again for the mean values without four-phonon scattering and with one isotope of each element, but is held at 0.15 W/(m K).", "By the fitted force constants, the lowest optical mode at Γ is 79 cm⁻¹, moving the atoms mostly along a, with 97% of its kinetic energy on Tm; and the lowest mode of the waves that double the cell, at q = (0, 1/2, 0), is 51 cm⁻¹, with 58% of its kinetic energy on Tm and 42% on P (17% on P2 and 16% on P3). A mode can be low because its atoms are heavy, so these shares needn't show which atom is held most loosely.", "A separate calculation of its harmonic spectrum, by frozen waves, found no imaginary mode at its own wavevectors.", "The remaining notes are on the crystal's structure and ground state.", "In r²SCAN, a gap as narrow as this crystal's is often half the real one, or less."]}, "run_times": {"this_property": ["Drawing of randomly displaced supercells: 2 s on 4 vCPUs (Intel Xeon).", "Our DFT code, r²SCAN single point, 122 runs: from 10 s (36 atoms, 3×3×3 k-mesh) to 58 s (60 atoms, 48 k-points) on 16 vCPUs, summing to 43 min.", "Our DFT code, r²SCAN DFPT permittivity and Born charges with their ground state (12 atoms, 108 k-points, 192-point k-mesh for the field's response in a reduced basis, 1,320-point k-mesh for the sum of the electric susceptibility): 2.3 min on 16 vCPUs (AMD EPYC).", "phono3py and FourPhonon, phonon Boltzmann transport with three-phonon scattering and randomly sampled four-phonon processes, after a fit of force constants to given forces (12 atoms, 847 three-phonon q-points): 8.1 min on 16 vCPUs (AMD EPYC).", "Together these used 14 vCPU-hours."]}}